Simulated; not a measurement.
{"formula": "Nb3Sn", "space_group": "Pm-3n", "property": "the elastic constants, and the bulk, shear and Young's moduli", "method": {"name": "small strains, starting from the crystal as relaxed in revPBE+D3", "program": "our DFT code", "run_in": "revPBE+D3", "as_run": ["Our DFT code strained the relaxed crystal, in revPBE+D3."], "in_general": "The cell is strained slightly along each independent direction, its atoms are relaxed, and the elastic constants are read from the stresses, in the ground state's own method and magnetic order. The moduli are Hill's means for a dense polycrystal at 0 K. They say how a perfect crystal gives at first, and nothing of when it yields or breaks. Our DFT code, VASP or ABINIT gives the forces and stresses, and our own scripts fit the constants to them. Outside our DFT code they also relax the atoms, and they correct VASP's stress for its cutoff."}, "notes": ["Our DFT code strained the relaxed crystal, in revPBE+D3."], "structure": {"cell": {"a": 5.221}, "sites": [["Nb", "6c", 0.25, 0, 0.5], ["Sn", "2a", 0, 0, 0]], "relaxed_in": "revPBE+D3", "starting_structure": "a measured one from the Crystallography Open Database"}, "values": {"bulk_modulus_in_GPa": 183, "shear_modulus_in_GPa": 45, "Young's_modulus_in_GPa": 125}, "notes_on_the_results": {"notes": ["Elastic constants in GPa (atoms relaxed under strains of about 2%): C₁₁ = 257, C₁₂ = 146, C₄₄ = 39.3.", "A polycrystal, by Hill's mean: bulk modulus 183 GPa, shear modulus 45.1 GPa, Young's modulus 125 GPa, Poisson's ratio 0.39."]}, "run_times": {"this_calculation": ["Our DFT code, revPBE+D3 relaxation in a fixed cell for the elastic constants, 2 runs (8 atoms, 13×13×13 k-mesh, 6 steps): 29 to 35 s each on 16 vCPUs (AMD EPYC)."]}}